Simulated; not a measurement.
{"formula": "CaBeB2O5", "space_group": "P2_1/c", "property": "band gap", "method": {"name": "HSE06, without phonons or spin–orbit coupling, but for the values that name the coupling", "program": "dft"}, "notes": ["HSE06's band edges were sought on its k-mesh, at points where the ground state's bands lie at or near their edges, and where its own levels pointed to a narrower gap. So a place that symmetry doesn't fix is usually taken from those bands, and is only rough.", "Coordinates of k are in the reciprocal axes of the conventional cell."], "structure": {"cell": {"a": 5.183, "b": 3.73, "c": 17.171, "beta": 99.62}, "sites": [["Ca", "4e", 0.225, 0.1298, 0.4268], ["Be", "4e", 0.1055, 0.2498, 0.2109], ["B", "4e", 0.2955, 0.5187, 0.5954], ["B", "4e", 0.4032, 0.7336, 0.7874], ["O", "4e", 0.0753, 0.0854, 0.1236], ["O", "4e", 0.16, 0.5358, 0.783], ["O", "4e", 0.2886, 0.7326, 0.5316], ["O", "4e", 0.372, 0.0047, 0.7234], ["O", "4e", 0.4585, 0.6042, 0.3672]], "relaxed_in": "r²SCAN", "starting_structure": "a measured one from the Crystallography Open Database"}, "values": {"band_gap_eV": 7.61, "gap_type": "indirect", "valence_top_at": "near k = (0.41, 0.46, −0.35)", "conduction_bottom_at": "Γ", "least_direct_gap_eV": 7.69, "least_direct_gap_at": "Γ", "band_gap_with_spin_orbit_eV": 7.61}, "ground_state": {"method": "r²SCAN", "program": "dft", "energy_above_hull_meV_per_atom": 0, "band_gap_eV": 6.51, "magnetic_order": "none"}, "notes_on_the_results": {"notes": ["Spin–orbit coupling doesn't change the gap in r²SCAN on this structure, and so is taken not to change HSE06's."], "on_the_method": {"known_error": "In our tests on 19 crystals other than halides to which it gave over 6 eV, HSE06 missed the measured gap, mostly an edge of absorption, by 0.65 eV on average, and was usually too narrow."}}, "run_times": {"this_property": ["HSE06 single point with band energies (36 atoms, 18 k-points, bands at 7 k-points): 34 s on 16 vCPUs (AMD EPYC).", "r²SCAN+SOC single point with band energies (36 atoms, 32 k-points, with a search for the band edges over many further k-points): 23 s on 16 vCPUs (AMD EPYC).", "Together these used 15 vCPU-minutes.", "Of these, the runs added for a study of the band edges with spin–orbit coupling (methods run: r²SCAN+SOC) used 6.1 vCPU-minutes.", "A calculation may also rest on runs that weren't added for it."]}}